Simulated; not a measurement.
{"formula": "Ba2CrHfO6", "space_group": "I4/mmm", "property": "magnetic ordering temperature, exchange couplings and magnons", "method": {"name": "r²SCAN+U (U = 1 eV on Cr) fit to collinear orders' energies, with a classical Monte Carlo", "program": "The DFT code and UppASD 6.0.2", "known_error": "On oxides and fluorides with a U it was mostly too low, and came within a quarter of the measured ordering temperature for 7 of 9 in our first test but only 1 of 11 in a second, where it gave 0.1 to 2 times the measured one, and it was far too high for a ferromagnetic iodide."}, "notes": ["The couplings are from the energies of collinear orders, with the relaxed crystal held. 13 runs were made, in cells of up to 40 atoms. The k-meshes have 32 to 64 points.", "The magnons are from linear spin-wave theory without anisotropy.", "The Curie–Weiss temperature is much rougher than an ordering temperature, and can have the wrong sign where couplings compete.", "A coupling's neighbours are the number of such pairs that an atom of its first site has, on average.", "With the same couplings, quantum spins S would have mean-field and Curie–Weiss temperatures (S + 1)/S times as large as these classical ones.", "With a U the couplings and magnons may still be too strong. Classical spins order too low, which can hide that in the temperature.", "The values leave out spin–orbit coupling.", "The remaining notes are on the crystal's structure and ground state.", "r²SCAN+U can choose the wrong magnetic order, or give one to a crystal that really has none.", "With a U, an order of the d orbitals can distort a crystal far more than it really does."], "caution": "The crystal's structure or ground state is in some doubt; see the notes after the results.", "values": {"neel_temperature_K": 36, "mean_field_temperature_K": 49, "curie_weiss_temperature_K": -52, "model_keeps_the_order": true, "magnon_bandwidth_meV": 15, "fastest_magnon_speed_km_per_s": 7.6, "slowest_magnon_speed_km_per_s": 5.3, "mean_spins_with_what_they_induce_μB": {"Cr": 2.0}, "chief_couplings": [{"pair": "Cr–Cr", "distance_Å": 5.68, "neighbours": 4, "spins": "parallel", "J_meV": 0.18}, {"pair": "Cr–Cr", "distance_Å": 5.73, "neighbours": 8, "spins": "opposed", "J_meV": -1.63}, {"pair": "Cr–Cr", "distance_Å": 8.03, "neighbours": 4, "spins": "parallel", "J_meV": -0.19}, {"pair": "Cr–Cr", "distance_Å": 8.18, "neighbours": 2, "spins": "parallel", "J_meV": -0.19}]}, "structure": {"cell": {"a": 5.681, "c": 8.184}, "sites": [["Ba", "4d", 0, 0.5, 0.25], ["Cr", "2a", 0, 0, 0], ["Hf", "2b", 0, 0, 0.5], ["O", "4e", 0, 0, 0.2463], ["O", "8h", 0.239, 0.239, 0]], "relaxed_in": "r²SCAN+U (U = 1 eV on Cr)", "starting_structure": "a calculated one from the Alexandria database"}, "ground_state": {"method": "r²SCAN+U", "program": "dft", "energy_above_hull_meV_per_atom": 56, "magnetic_order": "antiferromagnetic"}, "notes_on_the_results": {"notes": ["They are fitted to E = −Σ J e·e over pairs of unit vectors, so a positive J favours parallel spins. There are 4 couplings, out to 8.2 Å, which take in those of longer bonds. The fit misses the energies by 0.04 meV per spin, where those energies span 13 meV per spin.", "All of one atom's couplings add up to: Cr +12.6 meV. In such a sum each counts as positive where it favours this order. In the model, parallel spins lie 13 meV per spin above this order, with the structure held.", "In the model this order is stable against every small turn, so no spiral, canting or other order lies lower.", "The remaining notes are on the crystal's structure and ground state.", "The crystal's relaxation began in space group Fm-3m with 10 atoms in the primitive cell, and didn't keep that symmetry.", "Against the structure on which the magnetic orders were first compared, the lowest one's relaxation strains the crystal by up to 1.3%.", "In our tests on oxides of tetravalent or pentavalent Cr, so narrow a gap in r²SCAN with a U was typically a quarter of HSE06's. So it may be several times too narrow, though the only one that we could set against measurement was too wide."]}, "run_times": {"this_property": ["r²SCAN+U single point, 2 runs (20 atoms, 64 k-points, spin-polarised): 26 to 27 s each on 4 vCPUs (Intel Xeon).", "r²SCAN+U single point, 11 runs (40 atoms, spin-polarised): from 24 s (32 k-points) to 35 s (36 k-points) on 16 vCPUs (Intel Xeon), summing to 5.8 min.", "UppASD, classical Heisenberg Monte Carlo temperature scan with the model's ground state and spin waves (2 spins and 18 couplings per cell, supercells of some thousands of spins): 22 s on 16 vCPUs (AMD EPYC).", "Together these used 1.7 vCPU-hours."]}}